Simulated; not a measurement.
{"formula": "Ce3Pd3Bi4", "space_group": "I-43d", "property": "sound speeds, the Debye temperature, and rough estimates of the thermal conductivity", "method": {"name": "Christoffel's equation for sound, starting from the crystal as relaxed in revPBE+D3", "program": "dft", "run_in": "revPBE+D3", "by_quantity": ["Debye temperature, longitudinal speed of sound, transverse speed of sound: revPBE+D3, from the elastic constants"], "in_general": "The elastic constants, from strained cells in the ground state's own method, give the speeds and the Debye temperature. Cahill's model gives the conductivity of a glass, and Slack's formula a rough one for the crystal, with no scattering calculated and the anharmonicity guessed from Poisson's ratio. In our test on 51 measured crystals, with r²SCAN's elastic constants, Slack's was typically off by a factor of 2.6, either way. The ground state's own program gives the stresses. Our own scripts fit the elastic constants to them, and apply the published formulas."}, "structure": {"cell": {"a": 9.859}, "sites": [["Ce", "12a", 0.375, 0, 0.25], ["Pd", "12b", 0.875, 0, 0.25], ["Bi", "16c", 0.0887, 0.0887, 0.0887]], "relaxed_in": "revPBE+D3", "starting_structure": "a calculated one from the Materials Project"}, "values": {"longitudinal_sound_speed_of_a_polycrystal_in_km/s": 3.62, "shear_sound_speed_of_a_polycrystal_in_km/s": 1.94, "Debye_mean_of_the_sound_speeds_in_km/s": 2.16, "highest_sound_speed_in_any_direction_in_km/s": 3.65, "lowest_sound_speed_in_any_direction_in_km/s": 1.87, "acoustic_impedance_of_a_polycrystal_in_MRayl": 39.5, "Debye_temperature_from_the_elastic_constants_in_K": 223, "least_lattice_thermal_conductivity_at_300_K_by_Cahill's_model_in_W/(m_K)": 0.48, "lattice_thermal_conductivity_at_300_K_by_Slack's_formula_in_W/(m_K)": 2.3}, "notes_on_the_results": {"notes": ["Sound, from the elastic constants by the DFT code's revPBE+D3: in a polycrystal 3.62 km/s lengthwise and 1.94 in shear, from a bulk modulus of 88.6 GPa, a shear modulus of 40.9 GPa and a density of 10.92 g/cm³. Its acoustic impedance is 39.5 MRayl.", "The three waves' speeds in km/s are 3.58, 1.98 and 1.98 along a. Over all directions they range from 1.87 to 3.65.", "Debye temperature: 223 K, from a mean speed of 2.16 km/s, which is over the single crystal's directions and weights the slowest waves most.", "Cahill's model gives 0.48 W/(m K) at 300 K for the conductivity that its lattice would have as a glass, which is roughly the least that it could have.", "Slack's formula gives 2.3 W/(m K) at 300 K, for 20 atoms in the primitive cell and a Grüneisen parameter of 1.77, which is only guessed from Poisson's ratio, 0.30. No scattering of phonons was calculated."]}, "run_times": {"this_calculation": ["revPBE+D3 relaxation in a fixed cell for the elastic constants, 2 runs (20 atoms, 8×8×8 k-mesh): 16 min (4 steps) and 17 min (5 steps) on 16 vCPUs (Intel Xeon)."]}}